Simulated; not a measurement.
{"formula": "FeZrI6", "space_group": "P-31m", "property": "electric field gradients and quadrupole couplings", "method": {"name": "r²SCAN+U+rVV10 (U = 2.5 eV on Fe)", "program": "dft", "known_error": "In our tests on 74 crystals, none a known magnet or with a U, 83 quadrupole couplings lay typically 10% from the measured ones, but small ones can be far off, and in four salts with nearly degenerate d orbitals Fe's Mössbauer splittings were mostly 1.6 to 3 times too large."}, "notes": ["The gradients are for atoms at rest. Vzz is the tensor's principal value of largest size. A coupling is the size of eQVzz/h, for the isotope's tabulated quadrupole moment Q (Stone, IAEA, INDC(NDS)-0833, 2021).", "Spin–orbit coupling is left out, which can move the gradients at and beside I. In our tests it moved some heavy elements' by next to nothing, and Bi's in Bi₂Se₃ by over half.", "The gradients are those of the magnetic state, whose order, uneven filling of the orbitals or slight distortion can give a site a gradient or an asymmetry that the structure's symmetry forbids. Where it makes a site's atoms differ, the largest is given. An NQR line leaves out the hyperfine field of that order, which would split it.", "The remaining notes are on the crystal's structure and ground state.", "In our tests on five chlorides and bromides, the gap in r²SCAN with a U was up to 1.5 eV too narrow.", "With spin–orbit coupling a gap in r²SCAN+U+rVV10 is usually too narrow, so it needn't be nearer the real one than the gap without.", "r²SCAN+U+rVV10 can choose the wrong magnetic order, or give one to a crystal that really has none."], "caution": "The crystal's structure or ground state is in some doubt; see the notes after the results.", "structure": {"cell": {"a": 7.198, "c": 6.662}, "sites": [["Fe", "1a", 0, 0, 0], ["Zr", "1b", 0, 0, 0.5], ["I", "6k", 0.3215, 0, 0.2473]], "relaxed_in": "r²SCAN+U+rVV10 (U = 2.5 eV on Fe)", "starting_structure": "a calculated one from the Alexandria database"}, "values": {"sites": {"Fe": {"Vzz_1e21_V_per_m2": -18.4, "asymmetry": 0.0}, "Zr": {"Vzz_1e21_V_per_m2": -0.35, "asymmetry": 0.01, "isotope": "91Zr", "quadrupole_coupling_size_MHz": 1.49, "highest_NQR_line_MHz": 0.446}, "I": {"Vzz_1e21_V_per_m2": -25.0, "asymmetry": 0.61, "Vzz_axis": "at right angles to c", "isotope": "127I", "quadrupole_coupling_size_MHz": 416, "highest_NQR_line_MHz": 117}}}, "ground_state": {"method": "r²SCAN+U+rVV10", "program": "dft", "energy_above_hull_meV_per_atom": 3, "magnetic_order": "antiferromagnetic"}, "notes_on_the_results": {"notes": ["By Löwdin's projections, I's p orbital along the axis of Vzz holds 1.87 electrons, and the two across it 1.72 each on average. These counts move charge from anions to cations, so they compare only between sites with like neighbours, and to about 0.03 electron. In our tests an imbalance of under 0.2 electron followed the gradient poorly.", "The remaining notes are on the crystal's structure and ground state.", "The crystal's relaxation began in space group C2/m with 8 atoms in the primitive cell, and ended within 0.03 Å of the higher symmetry of space group P-31m.", "The electrons with a U may settle in several states, and this is the lowest that a search found in this cell."]}, "run_times": {"this_property": ["r²SCAN+U+rVV10 single point with electric field gradients (16 atoms, 80 k-points, spin-polarised): 60 s on 16 vCPUs (Intel Xeon).", "r²SCAN+U+rVV10 single point (16 atoms, 80 k-points, spin-polarised): 65 s on 16 vCPUs (Intel Xeon).", "Together these used 33 vCPU-minutes."]}}